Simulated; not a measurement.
{"formula": "Y3AsTe2", "space_group": "C2/m", "property": "plasma frequency and Fermi velocity", "method": {"name": "r²SCAN+rVV10", "program": "The DFT code and BoltzTraP2 26.3.1", "known_error": "In our tests on 28 metals, its plasma frequencies missed the measured ones by 13% in the median and were mostly too high, most of all in the magnets Fe and FeSn, at 1.7 and 2.6 times the measured."}, "notes": ["BoltzTraP2 interpolated the bands from 1369 irreducible k-points. The sums over the Fermi surface are at 300 K, without spin–orbit coupling. The plasma frequency is Drude's, unscreened. All electrons are taken to have one mean free path λ, which isn't calculated. Correlations that make electrons heavier are left out."], "structure": {"cell": {"a": 7.354, "b": 12.71, "c": 7.468, "beta": 109.11}, "sites": [["Y", "4i", 0.281, 0, 0.7805], ["Y", "8j", 0.2475, 0.3236, 0.7754], ["As", "4g", 0, 0.3319, 0], ["Te", "2a", 0, 0, 0], ["Te", "2d", 0, 0.5, 0.5], ["Te", "4h", 0, 0.16, 0.5]], "relaxed_in": "r²SCAN+rVV10", "starting_structure": "a calculated one from the Alexandria database"}, "values": {"plasma_frequency_eV": 3.57, "rms_fermi_velocity_1e5_m_per_s": 5.73, "resistivity_times_mean_free_path_1e-16_ohm_m2": 22.9, "lowest_plasma_frequency_eV": 2.94, "highest_plasma_frequency_eV": 3.9, "resistivity_times_mean_free_path_along_best_axis_1e-16_ohm_m2": 19.3, "resistivity_times_mean_free_path_along_worst_axis_1e-16_ohm_m2": 32.4}, "ground_state": {"method": "r²SCAN+rVV10", "program": "dft", "energy_above_hull_meV_per_atom": 12, "magnetic_order": "none"}, "notes_on_the_results": {"notes": ["The plasma frequency is 3.90 eV along b, 3.79 at 7° from a and 2.94 at 7° from the normal to the ab plane, with a root mean square of 3.57. On their own k-mesh, these sums have 0.41 states per eV and atom at the Fermi level.", "The resistivity times λ is 19.3 × 10⁻¹⁶ Ω m² along b, 20.8 at 5° from a and 32.4 at 5° from the normal to the ab plane, with a harmonic mean of 22.9."]}, "run_times": {"this_property": ["r²SCAN+rVV10 single point with band energies, 7 runs (12 atoms, 135 k-points): from 20 s (bands at 77 k-points) to 85 s (bands at 1,369 k-points) on 16 vCPUs (Intel Xeon), summing to 4.8 min.", "BoltzTraP2, band interpolation and Boltzmann transport, 4 runs (12 atoms, 5 bands): from 4 s (77 irreducible k-points) to 8 s (1,369 irreducible k-points) on 4 vCPUs (Intel Xeon), summing to 20 s.", "Together these used 78 vCPU-minutes."]}}